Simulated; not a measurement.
{"formula": "AgAl3As2Se2", "space_group": "P-4m2", "property": "effective masses", "method": {"name": "r²SCAN without spin–orbit coupling or phonons, as the bare bands' conductivity masses, averaged over each edge's carriers at 300 K", "program": "The DFT code and BoltzTraP2 26.3.1", "known_error": "In our tests against HSE06 with spin–orbit coupling, r²SCAN's mean masses were 8% off for the electrons of 12 semiconductors and 13% off for the holes of nine, which were mostly too light."}, "notes": ["A carrier's mass is the harmonic mean over directions.", "The distance to the next band is the least at one k-point, among the states within 0.1 eV of the edge.", "Spin–orbit coupling splits a degenerate valence top, and can make the holes' density-of-states mass lighter.", "The remaining notes are on the crystal's structure and ground state.", "r²SCAN puts Cu's and Ag's filled d levels too high, so such a compound's gap is typically 0.6 to 1.1 eV too narrow, and can close."], "values": {"electron_mass_mₑ": 0.18, "electron_masses_by_direction_mₑ": {"in the ab plane": 0.17, "along c": 0.21}, "electron_density_of_states_mass_mₑ": 0.17, "effective_density_of_conduction_states_at_300_K_per_cm3": 1.8e+18, "conduction_bottom_at": "Γ", "distance_to_the_next_conduction_band_eV": 0.12, "hole_mass_mₑ": 1.1, "hole_masses_by_direction_mₑ": {"in the ab plane": 0.92, "along c": 1.8}, "hole_density_of_states_mass_mₑ": 2.8, "effective_density_of_valence_states_at_300_K_per_cm3": 1.2e+20, "valence_top_at": "Γ", "distance_to_the_next_valence_band_eV": 0.0}, "structure": {"cell": {"a": 3.989, "c": 11.961}, "sites": [["Ag", "1a", 0, 0, 0], ["Al", "1d", 0, 0, 0.5], ["Al", "2f", 0.5, 0.5, 0.2621], ["As", "2g", 0, 0.5, 0.3806], ["Se", "2g", 0, 0.5, 0.8536]], "relaxed_in": "r²SCAN", "starting_structure": "a calculated one, made by putting other elements into a structure from the Materials Project or the Crystallography Open Database and relaxing it with the learned potential PET-OMat"}, "ground_state": {"method": "r²SCAN", "program": "dft", "energy_above_hull_meV_per_atom": 18, "magnetic_order": "none"}, "notes_on_the_results": {"notes": ["Two bands meet at the valence top."]}, "run_times": {"this_property": ["r²SCAN single point with band energies (8 atoms, 50 k-points, bands at 44 k-points): 11 s on 4 vCPUs (AMD EPYC).", "r²SCAN single point with band energies, 5 runs (8 atoms, 50 k-points): from 11 s (bands at 247 k-points) to 20 s (bands at 320 k-points) on 16 vCPUs, summing to 79 s.", "BoltzTraP2, band interpolation and Boltzmann transport (8 atoms, 4 bands, 664 irreducible k-points): 16 s on 4 vCPUs (Intel Xeon).", "Together these used 23 vCPU-minutes."]}}